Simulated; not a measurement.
{"formula": "TlUCl6", "space_group": "C2/m", "property": "refractive index and optical absorption", "method": {"name": "r²SCAN+U by independent particles, moved to HSE06's gap, without excitons, local fields, phonons or spin–orbit coupling", "program": "dft", "known_error": "We have no test on magnets, and in our tests on 54 other crystals with direct gaps over 1.2 eV, it missed the refractive index measured below the gap by 3% on average."}, "notes": ["In a magnet one shift for all transitions is crude, and those within an ion's own shell, which colour many such crystals, are missing. With Tl and uranium, spin–orbit coupling could lower the edge by anything from almost nothing to about 1.2 eV, and no value from this spectrum is corrected for that. If p, d or f levels of Tl and uranium form a band edge, spin–orbit coupling mixes them, which can brighten a weak or forbidden transition, though not one that parity forbids, and can shrink the spread between polarisations. r²SCAN+U misplaces the f levels of uranium, so the transitions from or to them are unreliable.", "Spin–orbit coupling, which is left out, splits a partly filled f shell, and may change the gap and this spectrum markedly.", "The onsets share the error of HSE06's gap. We have no test on such magnets, and in our tests on four magnetic dioxides of actinides HSE06 missed the measured gap by 0.3 eV on average.", "The remaining notes are on the crystal's structure and ground state.", "The ground state's moments on uranium are the spins alone, without the orbital moments that spin–orbit coupling brings. The real moments on uranium, and their order, may be quite different, or they may vanish.", "In our tests on UO₂, CeO₂ and CeF₃, the gap in r²SCAN+U was about 1 to 3 eV too narrow (against the measured gaps in Chen and Kaltsoyannis, J. Phys. Chem. C 126, 11426, 2022; Lukens et al., Chemical Science, 2023; and Itoh et al., Journal of Luminescence, 2009).", "With spin–orbit coupling a gap in r²SCAN+U is usually too narrow, so it needn't be nearer the real one than the gap without.", "r²SCAN+U can choose the wrong magnetic order, or give one to a crystal that really has none."], "values": {"refractive_index_at_long_wavelengths": 1.87, "electronic_permittivity": 3.5, "refractive_index_at_589_nm": 1.93, "refractive_index_at_589_nm_by_polarisation": {"at 24° from a": 1.91, "along b": 1.93, "at 44° from c": 1.95}, "birefringence_at_long_wavelengths": 0.043, "birefringence_at_589_nm": 0.049, "abbe_number": 19, "onset_of_direct_absorption_at_1_per_μm_eV": 3.89, "onset_above_band_gap_eV": 0.29, "onset_of_direct_absorption_at_10_per_μm_eV": 4.06, "direct_absorption_at_589_nm_per_μm": 0, "efficiency_of_an_ideal_solar_cell_0.5_μm_thick_by_direct_absorption_percent": 0.1}, "structure": {"cell": {"a": 8.557, "b": 9.199, "c": 6.85, "beta": 109.67}, "sites": [["Tl", "2a", 0, 0, 0], ["U", "2d", 0, 0.5, 0.5], ["Cl", "4i", 0.208, 0, 0.5112], ["Cl", "8j", 0.0882, 0.3082, 0.7819]], "relaxed_in": "r²SCAN+U (U = 1 eV on uranium)", "starting_structure": "a calculated one from the Open Quantum Materials Database"}, "ground_state": {"method": "r²SCAN+U", "program": "dft", "energy_above_hull_meV_per_atom": 0, "magnetic_order": "antiferromagnetic"}, "notes_on_the_results": {"notes": ["Every transition is moved up by 1.22 eV, which makes the least direct gap 3.65 eV, as in HSE06. The band gap in HSE06 is 3.60 eV, and without phonons nothing is absorbed between the two.", "The transition across r²SCAN+U's least direct gap is forbidden or nearly so: its Kane energy 2|p|²/m is under 0.01 eV. The first transition at that point whose mean Kane energy is 1 eV or more lies 2.32 eV higher.", "Some polarisation reaches 1 per μm at 3.85 eV, and at 3.98 eV all of them do, a spread of 0.13 eV. The first polarisation lies at 34° from a and the last at 53° from a, 87° apart.", "Up to 11 eV, the mean ε₂, smoothed by 0.1 eV, has peaks of 3.2 at 4.6 eV, 2.5 at 6.4 eV and 5.7 at 8.1 eV."]}, "run_times": {"this_property": ["HSE06 single point with band energies, 2 runs (16 atoms, 18 k-points, bands at 7 k-points, spin-polarised): 6.8 to 7.4 min each on 32 vCPUs (Intel Xeon).", "PBEsol+U single point, 2 runs (16 atoms, 6 k-points, spin-polarised): 14 to 19 s each on 4 vCPUs (Intel Xeon).", "PBEsol+U search for the lowest filling of the orbitals (16 atoms, 6 k-points, spin-polarised, light settings): 53 s on 4 vCPUs (Intel Xeon).", "r²SCAN+U single point with independent-particle optics, 2 runs (16 atoms, 80 k-points, spin-polarised): 68 s (1 k-point for the optics, 55 empty bands) and 29 min (112 empty bands, k·p interpolation between the k-points) on 16 vCPUs (Intel Xeon).", "Together these used 16 vCPU-hours."]}}